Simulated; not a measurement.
{"formula": "Zn", "space_group": "P6_3/mmc", "property": "sound speeds, the Debye temperature, and rough estimates of the thermal conductivity", "method": {"name": "Christoffel's equation for sound, starting from the crystal as relaxed in rVV10", "program": "VASP 6.6.1", "run_in": "rVV10", "by_quantity": ["Debye temperature, longitudinal speed of sound, transverse speed of sound: rVV10, from the elastic constants"], "in_general": "The elastic constants, from strained cells in the ground state's own method, give the speeds and the Debye temperature. Cahill's model gives the conductivity of a glass, and Slack's formula a rough one for the crystal, with no scattering calculated and the anharmonicity guessed from Poisson's ratio. In our test on 51 measured crystals, with r²SCAN's elastic constants, Slack's was typically off by a factor of 2.6, either way. The ground state's own program gives the stresses. Our own scripts fit the elastic constants to them, and apply the published formulas."}, "structure": {"cell": {"a": 2.631, "c": 5.319}, "sites": [["Zn", "2c", "1/3", "2/3", 0.25]], "relaxed_in": "rVV10", "starting_structure": "a measured one from the Crystallography Open Database"}, "values": {"longitudinal_sound_speed_of_a_polycrystal_in_km/s": 3.77, "shear_sound_speed_of_a_polycrystal_in_km/s": 2.16, "Debye_mean_of_the_sound_speeds_in_km/s": 2.22, "highest_sound_speed_in_any_direction_in_km/s": 4.98, "lowest_sound_speed_in_any_direction_in_km/s": 1.72, "acoustic_impedance_of_a_polycrystal_in_MRayl": 25.7, "Debye_temperature_from_the_elastic_constants_in_K": 263, "least_lattice_thermal_conductivity_at_300_K_by_Cahill's_model_in_W/(m_K)": 0.67, "lattice_thermal_conductivity_at_300_K_by_Slack's_formula_in_W/(m_K)": null}, "notes_on_the_results": {"notes": ["Sound, from the elastic constants by VASP's rVV10: in a polycrystal 3.77 km/s lengthwise and 2.16 in shear, from a bulk modulus of 54.6 GPa, a shear modulus of 31.8 GPa and a density of 6.81 g/cm³. Its acoustic impedance is 25.7 MRayl.", "The three waves' speeds in km/s are 4.98, 2.99 and 1.75 along a; 2.45, 1.75 and 1.75 along c. Over all directions they range from 1.72 to 4.98.", "Debye temperature: 263 K, from a mean speed of 2.22 km/s, which is over the single crystal's directions and weights the slowest waves most.", "Cahill's model gives 0.67 W/(m K) at 300 K for the conductivity that its lattice would have as a glass, which is roughly the least that it could have.", "In rVV10 it is a metal, whose electrons carry and scatter heat, so Slack's estimate is left out."]}, "run_times": {"this_calculation": ["The learned potential PET-OMat, finite-difference Hessian to precondition DFT's relaxation, 4 runs (2 atoms): 1 to 9 s each on 4 vCPUs (AMD EPYC), summing to 19 s.", "VASP, rVV10 relaxation in a fixed cell for the elastic constants, 4 runs (2 atoms, 15,376 k-points): from 34 s (1 step) to 6.2 min (2 steps) on 16 vCPUs, summing to 11 min.", "Together these used 2.9 vCPU-hours."]}}